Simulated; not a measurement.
{"formula": "AgTaTeO6", "space_group": "P-31c", "property": "large polarons", "method": {"name": "r²SCAN, by Fröhlich's model and Feynman's solution of it, from the band masses, the Born charges and the vibrations at Γ", "program": "dft", "known_error": "In our tests on six simple semiconductors and halides, the electrons' coupling lay within 20% of the value that follows from measurements in five (listed by Devreese, arXiv:cond-mat/0004497) and was half of it in CuCl (whose measured phonon we took from memory), and holes, edges of d or f bands and compounds of Pb, Bi or Po weren't tested."}, "notes": ["Spin–orbit coupling is left out. Where an edge is made of the levels of Ta or Te, other than s levels, it can change that carrier's mass severalfold, and the other values change with the mass.", "Masses are in electron masses, at the polar phonons' energy from each band edge, and α is the Fröhlich coupling. The model leaves out short-range forces, which can trap a carrier whatever its α.", "Here k is in the reciprocal vectors of the cell that is given.", "The remaining notes are on the crystal's structure and ground state.", "r²SCAN puts Cu's and Ag's filled d levels too high, so such a compound's gap is typically 0.8 to 1.5 eV too narrow, and can close."], "caution": "Some of these results are doubtful; see the notes after them.", "structure": {"cell": {"a": 5.292, "c": 10.195}, "sites": [["Ag", "2b", 0, 0, 0], ["Ta", "2c", "1/3", "2/3", 0.25], ["Te", "2d", "2/3", "1/3", 0.25], ["O", "12i", 0.0089, 0.3876, 0.6446]], "relaxed_in": "r²SCAN", "starting_structure": "a calculated one from the Alexandria database"}, "values": {"electron_frohlich_coupling": 2.66, "electron_polaron_binding_meV": 122, "electron_polaron_mass_m_e": 1.2, "hole_frohlich_coupling": 3.74, "hole_polaron_binding_meV": 195, "hole_polaron_mass_m_e": 4.9, "mean_longitudinal_polar_phonon_meV": 49}, "ground_state": {"method": "r²SCAN", "program": "dft", "energy_above_hull_meV_per_atom": 36, "magnetic_order": "none"}, "notes_on_the_results": {"notes": ["ε∞ is 4.37 and ε₀ is 13.5, and 1/ε∞ − 1/ε₀, as a mean over directions, is 0.156. The longitudinal polar modes that screen most lie between 10 and 86 meV. One mean stands for them only roughly.", "Electrons, at Γ: the conductivity mass is 0.63, and α uses ⟨√m⟩² = 0.74, over 2 bands. Summed over the polar modes, α is 2.66, and with a mean phonon of 44 meV the length √(ħ/2mω) is 10.8 Å. The polaron is bound by 122 meV, and its mass is 1.2. With the band's anisotropy, the coupling adds to the polaron's mass, to first order, as α = 3.15 would in a round band. The bands' mixing, which is left out, would make the polaron heavier. By direction and band, the masses run from about 0.42 to 19 or more, so one mass stands for them only roughly.", "Holes, at M: the conductivity mass is 1.8, and α uses ⟨√m⟩² = 1.8. Summed over the polar modes, α is 3.74, and with a mean phonon of 50 meV the length √(ħ/2mω) is 6.5 Å. The polaron is bound by 195 meV, and its mass is 4.9. With the band's anisotropy, the coupling adds to the polaron's mass, to first order, as α = 4.34 would in a round band. By direction and band, the masses run from about 0.97 to 4.6 or more, so one mass stands for them only roughly. Another valley at a point near k = (0.37, −0.18, 0.36), 0.09 eV further from the gap, is left out.", "Each band within 0.12 eV of an edge is calculated out to 0.4 Å⁻¹ from it, and interpolated smoothly between the calculated directions. The conductivity mass is from the carriers' mean squared speed in those bands, by Boltzmann's weights. Their kT is set to two fifths of the phonons' energy, so that a parabolic band's current would be carried at that energy.", "For the coupling and the range of masses, a band is taken as a parabola in each direction, which understates α and the polaron's mass where it flattens further out. Where it doesn't reach the phonons' energy, the parabola is fitted where it comes nearest to that, and is rough. In the coupling, a split-off band counts by its Boltzmann factor at 300 K, or is left out if it's over 0.04 eV away and flat in some direction. A polaron's mass is the conductivity mass times the factor that Feynman's whole solution gives for the ellipsoid that best fits its band.", "With so narrow a calculated gap, ε∞ and a light band's mass can be far off, and the polarons' values with them."]}, "run_times": {"this_property": ["r²SCAN DFPT Γ-point phonons, permittivity and Born charges with their ground state (18 atoms, 108 k-points, further k-points of its own for the field's response): 1.8 min on 16 vCPUs (Intel Xeon).", "r²SCAN single point with band energies, 2 runs (18 atoms, 48 k-points): 10 s (bands at 56 k-points) and 15 s (bands at 98 k-points) on 16 vCPUs (Intel Xeon).", "r²SCAN single point with band energies, 2 runs (18 atoms, 48 k-points, bands at 15 k-points): 14 s each on 4 vCPUs (Intel Xeon).", "Together these used 37 vCPU-minutes."]}}